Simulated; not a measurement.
{"series": "A molecule breaks one of a surface atom's bonds (the etchant: HCl; the proton's relay: none; the surface: Ge(100)-(2×1), with one H on each dimer atom; the site: 1; the atom's end groups: H; the atom's bonds to the solid: 3; the kind of bond: one to the solid)", "what_changes": "the bond", "about": "These values are gathered from the members' own records, and the series may have further members that aren't given here. A pair of members is compared in the methods that have both. The methods disagree on it if two put it in opposite orders, each by more than any stated margin, and it's otherwise too close to tell if one is within that margin. Signs are counted likewise. A percentage is null where the mean size is within the margin. Agreement between methods doesn't show that they're right.", "quantities": [{"quantity": "the barrier from the lowest earlier minimum on the surface to the saddle, in eV", "methods_and_checks": ["Plane-wave PAW DFT on slabs in VASP 6.6.1, with no zero-point terms. A learned potential proposed the structures, r²SCAN+rVV10 converged them, and any other method is a single point on those. Where 17 saddles from the same search were set against experiments, mostly for small molecules on silicon and metals, r²SCAN+rVV10's energy from the gas was off by 0.38 eV on average (70% of their mean size), and too low in 16. Against seven measured activation energies of eliminations from silanes, halodisilanes and germanes in the gas, r²SCAN+rVV10 with zero-point terms was off by 0.18 eV on average (8%), and missed our mark on the changes between like reactions (0.28 eV off, or about 100% of their mean size). On those molecules ωB97M-V (7%) and CCSD(T) (5%) met our marks. The highest step of one atom's removal didn't predict the measured activation energies of eight whole etches of Si and SiO₂, and missed our mark. Three of those, all by halogens or their atoms, had a stage for which no path to a stable product was found, and the other five were off by 0.8 eV on average (about 80%). These checks, and any counts of repeated searches, are from calculations in our DFT code, another code. The quickest 26 of 28 steps that were searched afresh in both codes had the same sort of outcome, though in one a search found only a part of the path. Their r²SCAN+rVV10 barriers and other energies differed by a mean 0.018 eV (under 2%), and by at most 0.05 eV but for two reaction energies (0.13 and 0.28 eV), whose searches probably found different products. The other 2 weren't compared. RPBE has no dispersion term, so can put a state that dispersion binds, as it does a large adsorbed molecule, far too high. The methods' agreement is therefore also counted without it. A value “on a cluster” is a hybrid's on the slab, corrected to the named method on a cluster that is cut from it, and so isn't independent of that hybrid's."], "members": [{"member": "to *Ge (a back bond)", "note": "Its own record lists a doubt.", "r²SCAN+rVV10": 1.38, "HSE06-D3(BJ)": 1.48, "rev-vdW-DF2": 1.28, "RPBE": 1.61, "ωB97M-V on a cluster": 1.58}, {"member": "to *GeH (a dimer bond)", "note": "Its own record lists a doubt.", "r²SCAN+rVV10": 1.4, "HSE06-D3(BJ)": 1.55, "rev-vdW-DF2": 1.28, "RPBE": 1.44, "ωB97M-V on a cluster": 1.67}], "agreement": {"margin": 0.03, "all methods but RPBE and ωB97M-V on a cluster": {"on_each_member's_sign": {"agree": 2, "disagree": 0}, "on_each_pair's_order": {"agree": 0, "disagree": 0, "too_close_to_tell": 1}}, "all methods": {"on_each_member's_sign": {"agree": 2, "disagree": 0}, "on_each_pair's_order": {"agree": 0, "disagree": 1}}, "HSE06-D3(BJ) against r²SCAN+rVV10": {"on_each_member's_sign": {"agree": 2, "disagree": 0}, "on_each_pair's_order": {"agree": 0, "disagree": 0, "too_close_to_tell": 1}, "mean_difference": 0.125, "mean_absolute_difference_as_percent_of_the_mean_size": 9.0, "mean_absolute_difference_in_changes_between_members_as_percent_of_their_mean_size": null}, "rev-vdW-DF2 against r²SCAN+rVV10": {"on_each_member's_sign": {"agree": 2, "disagree": 0}, "on_each_pair's_order": {"agree": 0, "disagree": 0, "too_close_to_tell": 1}, "mean_difference": -0.11, "mean_absolute_difference_as_percent_of_the_mean_size": 7.9, "mean_absolute_difference_in_changes_between_members_as_percent_of_their_mean_size": null}, "RPBE against r²SCAN+rVV10": {"on_each_member's_sign": {"agree": 2, "disagree": 0}, "on_each_pair's_order": {"agree": 0, "disagree": 0, "too_close_to_tell": 1}, "mean_difference": 0.135, "mean_absolute_difference_as_percent_of_the_mean_size": 9.7, "mean_absolute_difference_in_changes_between_members_as_percent_of_their_mean_size": null}, "ωB97M-V on a cluster against r²SCAN+rVV10": {"on_each_member's_sign": {"agree": 2, "disagree": 0}, "on_each_pair's_order": {"agree": 0, "disagree": 0, "too_close_to_tell": 1}, "mean_difference": 0.235, "mean_absolute_difference_as_percent_of_the_mean_size": 16.9, "mean_absolute_difference_in_changes_between_members_as_percent_of_their_mean_size": null}}}, {"quantity": "the largest rise on the whole way from the reactants to the products, any desorption included, in eV", "methods_and_checks": ["Plane-wave PAW DFT on slabs in VASP 6.6.1, with no zero-point terms. A learned potential proposed the structures, r²SCAN+rVV10 converged them, and any other method is a single point on those. Where 17 saddles from the same search were set against experiments, mostly for small molecules on silicon and metals, r²SCAN+rVV10's energy from the gas was off by 0.38 eV on average (70% of their mean size), and too low in 16. Against seven measured activation energies of eliminations from silanes, halodisilanes and germanes in the gas, r²SCAN+rVV10 with zero-point terms was off by 0.18 eV on average (8%), and missed our mark on the changes between like reactions (0.28 eV off, or about 100% of their mean size). On those molecules ωB97M-V (7%) and CCSD(T) (5%) met our marks. The highest step of one atom's removal didn't predict the measured activation energies of eight whole etches of Si and SiO₂, and missed our mark. Three of those, all by halogens or their atoms, had a stage for which no path to a stable product was found, and the other five were off by 0.8 eV on average (about 80%). These checks, and any counts of repeated searches, are from calculations in our DFT code, another code. The quickest 26 of 28 steps that were searched afresh in both codes had the same sort of outcome, though in one a search found only a part of the path. Their r²SCAN+rVV10 barriers and other energies differed by a mean 0.018 eV (under 2%), and by at most 0.05 eV but for two reaction energies (0.13 and 0.28 eV), whose searches probably found different products. The other 2 weren't compared. RPBE has no dispersion term, so can put a state that dispersion binds, as it does a large adsorbed molecule, far too high. The methods' agreement is therefore also counted without it. A value “on a cluster” is a hybrid's on the slab, corrected to the named method on a cluster that is cut from it, and so isn't independent of that hybrid's."], "members": [{"member": "to *Ge (a back bond)", "note": "Its own record lists a doubt.", "r²SCAN+rVV10": 1.38, "HSE06-D3(BJ)": 1.48, "rev-vdW-DF2": 1.28, "RPBE": 1.76, "ωB97M-V on a cluster": 1.58}, {"member": "to *GeH (a dimer bond)", "note": "Its own record lists a doubt.", "r²SCAN+rVV10": 1.4, "HSE06-D3(BJ)": 1.55, "rev-vdW-DF2": 1.28, "RPBE": 1.59, "ωB97M-V on a cluster": 1.67}], "agreement": {"margin": 0.03, "all methods but RPBE and ωB97M-V on a cluster": {"on_each_member's_sign": {"agree": 2, "disagree": 0}, "on_each_pair's_order": {"agree": 0, "disagree": 0, "too_close_to_tell": 1}}, "all methods": {"on_each_member's_sign": {"agree": 2, "disagree": 0}, "on_each_pair's_order": {"agree": 0, "disagree": 1}}, "HSE06-D3(BJ) against r²SCAN+rVV10": {"on_each_member's_sign": {"agree": 2, "disagree": 0}, "on_each_pair's_order": {"agree": 0, "disagree": 0, "too_close_to_tell": 1}, "mean_difference": 0.125, "mean_absolute_difference_as_percent_of_the_mean_size": 9.0, "mean_absolute_difference_in_changes_between_members_as_percent_of_their_mean_size": null}, "rev-vdW-DF2 against r²SCAN+rVV10": {"on_each_member's_sign": {"agree": 2, "disagree": 0}, "on_each_pair's_order": {"agree": 0, "disagree": 0, "too_close_to_tell": 1}, "mean_difference": -0.11, "mean_absolute_difference_as_percent_of_the_mean_size": 7.9, "mean_absolute_difference_in_changes_between_members_as_percent_of_their_mean_size": null}, "RPBE against r²SCAN+rVV10": {"on_each_member's_sign": {"agree": 2, "disagree": 0}, "on_each_pair's_order": {"agree": 0, "disagree": 0, "too_close_to_tell": 1}, "mean_difference": 0.285, "mean_absolute_difference_as_percent_of_the_mean_size": 20.5, "mean_absolute_difference_in_changes_between_members_as_percent_of_their_mean_size": null}, "ωB97M-V on a cluster against r²SCAN+rVV10": {"on_each_member's_sign": {"agree": 2, "disagree": 0}, "on_each_pair's_order": {"agree": 0, "disagree": 0, "too_close_to_tell": 1}, "mean_difference": 0.235, "mean_absolute_difference_as_percent_of_the_mean_size": 16.9, "mean_absolute_difference_in_changes_between_members_as_percent_of_their_mean_size": null}}}, {"quantity": "the saddle's energy from the gas, in eV", "methods_and_checks": ["Plane-wave PAW DFT on slabs in VASP 6.6.1, with no zero-point terms. A learned potential proposed the structures, r²SCAN+rVV10 converged them, and any other method is a single point on those. Where 17 saddles from the same search were set against experiments, mostly for small molecules on silicon and metals, r²SCAN+rVV10's energy from the gas was off by 0.38 eV on average (70% of their mean size), and too low in 16. Against seven measured activation energies of eliminations from silanes, halodisilanes and germanes in the gas, r²SCAN+rVV10 with zero-point terms was off by 0.18 eV on average (8%), and missed our mark on the changes between like reactions (0.28 eV off, or about 100% of their mean size). On those molecules ωB97M-V (7%) and CCSD(T) (5%) met our marks. The highest step of one atom's removal didn't predict the measured activation energies of eight whole etches of Si and SiO₂, and missed our mark. Three of those, all by halogens or their atoms, had a stage for which no path to a stable product was found, and the other five were off by 0.8 eV on average (about 80%). These checks, and any counts of repeated searches, are from calculations in our DFT code, another code. The quickest 26 of 28 steps that were searched afresh in both codes had the same sort of outcome, though in one a search found only a part of the path. Their r²SCAN+rVV10 barriers and other energies differed by a mean 0.018 eV (under 2%), and by at most 0.05 eV but for two reaction energies (0.13 and 0.28 eV), whose searches probably found different products. The other 2 weren't compared. RPBE has no dispersion term, so can put a state that dispersion binds, as it does a large adsorbed molecule, far too high. The methods' agreement is therefore also counted without it. A value “on a cluster” is a hybrid's on the slab, corrected to the named method on a cluster that is cut from it, and so isn't independent of that hybrid's."], "members": [{"member": "to *Ge (a back bond)", "note": "Its own record lists a doubt.", "r²SCAN+rVV10": 1.17, "HSE06-D3(BJ)": 1.23, "rev-vdW-DF2": 1.08, "RPBE": 1.76, "ωB97M-V on a cluster": 1.37}, {"member": "to *GeH (a dimer bond)", "note": "Its own record lists a doubt.", "r²SCAN+rVV10": 1.2, "HSE06-D3(BJ)": 1.29, "rev-vdW-DF2": 1.08, "RPBE": 1.59, "ωB97M-V on a cluster": 1.46}], "agreement": {"margin": 0.03, "all methods but RPBE and ωB97M-V on a cluster": {"on_each_member's_sign": {"agree": 2, "disagree": 0}, "on_each_pair's_order": {"agree": 0, "disagree": 0, "too_close_to_tell": 1}}, "all methods": {"on_each_member's_sign": {"agree": 2, "disagree": 0}, "on_each_pair's_order": {"agree": 0, "disagree": 1}}, "HSE06-D3(BJ) against r²SCAN+rVV10": {"on_each_member's_sign": {"agree": 2, "disagree": 0}, "on_each_pair's_order": {"agree": 0, "disagree": 0, "too_close_to_tell": 1}, "mean_difference": 0.075, "mean_absolute_difference_as_percent_of_the_mean_size": 6.3, "mean_absolute_difference_in_changes_between_members_as_percent_of_their_mean_size": 100.0}, "rev-vdW-DF2 against r²SCAN+rVV10": {"on_each_member's_sign": {"agree": 2, "disagree": 0}, "on_each_pair's_order": {"agree": 0, "disagree": 0, "too_close_to_tell": 1}, "mean_difference": -0.105, "mean_absolute_difference_as_percent_of_the_mean_size": 8.9, "mean_absolute_difference_in_changes_between_members_as_percent_of_their_mean_size": 100.0}, "RPBE against r²SCAN+rVV10": {"on_each_member's_sign": {"agree": 2, "disagree": 0}, "on_each_pair's_order": {"agree": 0, "disagree": 0, "too_close_to_tell": 1}, "mean_difference": 0.49, "mean_absolute_difference_as_percent_of_the_mean_size": 41.4, "mean_absolute_difference_in_changes_between_members_as_percent_of_their_mean_size": 666.7}, "ωB97M-V on a cluster against r²SCAN+rVV10": {"on_each_member's_sign": {"agree": 2, "disagree": 0}, "on_each_pair's_order": {"agree": 0, "disagree": 0, "too_close_to_tell": 1}, "mean_difference": 0.23, "mean_absolute_difference_as_percent_of_the_mean_size": 19.4, "mean_absolute_difference_in_changes_between_members_as_percent_of_their_mean_size": 200.0}}}, {"quantity": "the adsorption energy, in eV", "methods_and_checks": ["Plane-wave PAW DFT on slabs in VASP 6.6.1, with no zero-point terms. A learned potential proposed the structures, r²SCAN+rVV10 converged them, and any other method is a single point on those. Where 17 saddles from the same search were set against experiments, mostly for small molecules on silicon and metals, r²SCAN+rVV10's energy from the gas was off by 0.38 eV on average (70% of their mean size), and too low in 16. Against seven measured activation energies of eliminations from silanes, halodisilanes and germanes in the gas, r²SCAN+rVV10 with zero-point terms was off by 0.18 eV on average (8%), and missed our mark on the changes between like reactions (0.28 eV off, or about 100% of their mean size). On those molecules ωB97M-V (7%) and CCSD(T) (5%) met our marks. The highest step of one atom's removal didn't predict the measured activation energies of eight whole etches of Si and SiO₂, and missed our mark. Three of those, all by halogens or their atoms, had a stage for which no path to a stable product was found, and the other five were off by 0.8 eV on average (about 80%). These checks, and any counts of repeated searches, are from calculations in our DFT code, another code. The quickest 26 of 28 steps that were searched afresh in both codes had the same sort of outcome, though in one a search found only a part of the path. Their r²SCAN+rVV10 barriers and other energies differed by a mean 0.018 eV (under 2%), and by at most 0.05 eV but for two reaction energies (0.13 and 0.28 eV), whose searches probably found different products. The other 2 weren't compared. RPBE has no dispersion term, so can put a state that dispersion binds, as it does a large adsorbed molecule, far too high. The methods' agreement is therefore also counted without it. A value “on a cluster” is a hybrid's on the slab, corrected to the named method on a cluster that is cut from it, and so isn't independent of that hybrid's."], "members": [{"member": "to *Ge (a back bond)", "note": "Its own record lists a doubt.", "r²SCAN+rVV10": -0.21, "HSE06-D3(BJ)": -0.25, "rev-vdW-DF2": -0.2, "RPBE": 0.15, "ωB97M-V on a cluster": -0.21}, {"member": "to *GeH (a dimer bond)", "note": "Its own record lists a doubt.", "r²SCAN+rVV10": -0.2, "HSE06-D3(BJ)": -0.25, "rev-vdW-DF2": -0.2, "RPBE": 0.15, "ωB97M-V on a cluster": -0.21}], "agreement": {"margin": 0.03, "all methods but RPBE and ωB97M-V on a cluster": {"on_each_member's_sign": {"agree": 2, "disagree": 0}, "on_each_pair's_order": {"agree": 0, "disagree": 0, "too_close_to_tell": 1}}, "all methods": {"on_each_member's_sign": {"agree": 0, "disagree": 2}, "on_each_pair's_order": {"agree": 0, "disagree": 0, "too_close_to_tell": 1}}, "HSE06-D3(BJ) against r²SCAN+rVV10": {"on_each_member's_sign": {"agree": 2, "disagree": 0}, "on_each_pair's_order": {"agree": 0, "disagree": 0, "too_close_to_tell": 1}, "mean_difference": -0.045, "mean_absolute_difference_as_percent_of_the_mean_size": 22.0, "mean_absolute_difference_in_changes_between_members_as_percent_of_their_mean_size": null}, "rev-vdW-DF2 against r²SCAN+rVV10": {"on_each_member's_sign": {"agree": 2, "disagree": 0}, "on_each_pair's_order": {"agree": 0, "disagree": 0, "too_close_to_tell": 1}, "mean_difference": 0.005, "mean_absolute_difference_as_percent_of_the_mean_size": 2.4, "mean_absolute_difference_in_changes_between_members_as_percent_of_their_mean_size": null}, "RPBE against r²SCAN+rVV10": {"on_each_member's_sign": {"agree": 0, "disagree": 2}, "on_each_pair's_order": {"agree": 0, "disagree": 0, "too_close_to_tell": 1}, "mean_difference": 0.355, "mean_absolute_difference_as_percent_of_the_mean_size": 173.2, "mean_absolute_difference_in_changes_between_members_as_percent_of_their_mean_size": null}, "ωB97M-V on a cluster against r²SCAN+rVV10": {"on_each_member's_sign": {"agree": 2, "disagree": 0}, "on_each_pair's_order": {"agree": 0, "disagree": 0, "too_close_to_tell": 1}, "mean_difference": -0.005, "mean_absolute_difference_as_percent_of_the_mean_size": 2.4, "mean_absolute_difference_in_changes_between_members_as_percent_of_their_mean_size": null}}}, {"quantity": "the reaction energy, in eV", "methods_and_checks": ["Plane-wave PAW DFT on slabs in VASP 6.6.1, with no zero-point terms. A learned potential proposed the structures, r²SCAN+rVV10 converged them, and any other method is a single point on those. Where 17 saddles from the same search were set against experiments, mostly for small molecules on silicon and metals, r²SCAN+rVV10's energy from the gas was off by 0.38 eV on average (70% of their mean size), and too low in 16. Against seven measured activation energies of eliminations from silanes, halodisilanes and germanes in the gas, r²SCAN+rVV10 with zero-point terms was off by 0.18 eV on average (8%), and missed our mark on the changes between like reactions (0.28 eV off, or about 100% of their mean size). On those molecules ωB97M-V (7%) and CCSD(T) (5%) met our marks. The highest step of one atom's removal didn't predict the measured activation energies of eight whole etches of Si and SiO₂, and missed our mark. Three of those, all by halogens or their atoms, had a stage for which no path to a stable product was found, and the other five were off by 0.8 eV on average (about 80%). These checks, and any counts of repeated searches, are from calculations in our DFT code, another code. The quickest 26 of 28 steps that were searched afresh in both codes had the same sort of outcome, though in one a search found only a part of the path. Their r²SCAN+rVV10 barriers and other energies differed by a mean 0.018 eV (under 2%), and by at most 0.05 eV but for two reaction energies (0.13 and 0.28 eV), whose searches probably found different products. The other 2 weren't compared. RPBE has no dispersion term, so can put a state that dispersion binds, as it does a large adsorbed molecule, far too high. The methods' agreement is therefore also counted without it. A value “on a cluster” is a hybrid's on the slab, corrected to the named method on a cluster that is cut from it, and so isn't independent of that hybrid's."], "members": [{"member": "to *Ge (a back bond)", "note": "Its own record lists a doubt. It's to the lowest product found. The path's own is +0.14 eV in r²SCAN+rVV10. ", "r²SCAN+rVV10": 0.05, "HSE06-D3(BJ)": 0.09, "rev-vdW-DF2": 0.07, "RPBE": 0.47}, {"member": "to *GeH (a dimer bond)", "note": "Its own record lists a doubt. It's to the lowest product found. The path's own is -0.57 eV in r²SCAN+rVV10. ", "r²SCAN+rVV10": -0.62, "HSE06-D3(BJ)": -0.64, "rev-vdW-DF2": -0.56, "RPBE": -0.06}], "agreement": {"margin": 0.03, "all methods but RPBE": {"on_each_member's_sign": {"agree": 2, "disagree": 0}, "on_each_pair's_order": {"agree": 1, "disagree": 0}}, "all methods": {"on_each_member's_sign": {"agree": 2, "disagree": 0}, "on_each_pair's_order": {"agree": 1, "disagree": 0}}, "HSE06-D3(BJ) against r²SCAN+rVV10": {"on_each_member's_sign": {"agree": 2, "disagree": 0}, "on_each_pair's_order": {"agree": 1, "disagree": 0}, "mean_difference": 0.01, "mean_absolute_difference_as_percent_of_the_mean_size": 9.0, "mean_absolute_difference_in_changes_between_members_as_percent_of_their_mean_size": 9.0}, "rev-vdW-DF2 against r²SCAN+rVV10": {"on_each_member's_sign": {"agree": 2, "disagree": 0}, "on_each_pair's_order": {"agree": 1, "disagree": 0}, "mean_difference": 0.04, "mean_absolute_difference_as_percent_of_the_mean_size": 11.9, "mean_absolute_difference_in_changes_between_members_as_percent_of_their_mean_size": 6.0}, "RPBE against r²SCAN+rVV10": {"on_each_member's_sign": {"agree": 2, "disagree": 0}, "on_each_pair's_order": {"agree": 1, "disagree": 0}, "mean_difference": 0.49, "mean_absolute_difference_as_percent_of_the_mean_size": 146.3, "mean_absolute_difference_in_changes_between_members_as_percent_of_their_mean_size": 20.9}}}]}